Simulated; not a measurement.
{"formula": "CH3Cl3Te", "space_group": "P2_1/c", "property": "electric field gradients and quadrupole couplings", "method": {"name": "r²SCAN+rVV10", "program": "dft", "known_error": "In our tests on 74 crystals, 83 quadrupole couplings of various elements lay typically 10% from the measured ones, and within 25% four times in five, though small ones can be far off."}, "notes": ["The gradients are for atoms at rest. Vzz is the tensor's principal value of largest size. A coupling is the size of eQVzz/h, for the isotope's tabulated quadrupole moment Q (Stone, IAEA, INDC(NDS)-0833, 2021). A site's number counts its element's sites in the structure's order.", "Spin–orbit coupling is left out, which can move the gradients at and beside Te. In our tests it moved some heavy elements' by next to nothing, and Bi's in Bi₂Se₃ by over half.", "Our tests had no ²H. Where water or a CH₃, NH₃ or NH₄ group turns, a measured coupling is an average, and can be far smaller.", "The remaining notes are on the crystal's structure and ground state.", "The gap in r²SCAN+rVV10 is typically 20 to 30% too narrow, by our tests."], "caution": "Some of these results are doubtful; see the notes after them.", "values": {"sites": {"C": {"Vzz_1e21_V_per_m2": 3.03, "asymmetry": 0.04}, "H1": {"Vzz_1e21_V_per_m2": 2.79, "asymmetry": 0.02, "isotope": "2H", "quadrupole_coupling_size_MHz": 0.193, "highest_NQR_line_MHz": 0.146}, "H2": {"Vzz_1e21_V_per_m2": 2.8, "asymmetry": 0.02, "isotope": "2H", "quadrupole_coupling_size_MHz": 0.194, "highest_NQR_line_MHz": 0.146}, "H3": {"Vzz_1e21_V_per_m2": 2.85, "asymmetry": 0.03, "isotope": "2H", "quadrupole_coupling_size_MHz": 0.197, "highest_NQR_line_MHz": 0.149}, "Te": {"Vzz_1e21_V_per_m2": -72.3, "asymmetry": 0.13}, "Cl1": {"Vzz_1e21_V_per_m2": 26.1, "asymmetry": 0.05, "Vzz_axis": "towards a neighbouring Te", "isotope": "35Cl", "quadrupole_coupling_size_MHz": 51.5, "highest_NQR_line_MHz": 25.8}, "Cl2": {"Vzz_1e21_V_per_m2": 25.4, "asymmetry": 0.05, "Vzz_axis": "towards a neighbouring Te", "isotope": "35Cl", "quadrupole_coupling_size_MHz": 50.2, "highest_NQR_line_MHz": 25.1}, "Cl3": {"Vzz_1e21_V_per_m2": 10.3, "asymmetry": 0.99, "isotope": "35Cl", "quadrupole_coupling_size_MHz": 20.3, "highest_NQR_line_MHz": 11.7}}}, "structure": {"cell": {"a": 10.332, "b": 6.287, "c": 10.613, "beta": 121.32}, "sites": [["C", "4e", 0.2196, 0.0409, 0.0411], ["H", "4e", 0.1731, 0.582, 0.4567], ["H", "4e", 0.132, 0.1426, 0.0363], ["H", "4e", 0.3061, 0.1335, 0.037], ["Te", "4e", 0.3254, 0.6186, 0.7473], ["Cl", "4e", 0.1569, 0.0359, 0.3119], ["Cl", "4e", 0.1596, 0.5835, 0.1445], ["Cl", "4e", 0.4964, 0.2467, 0.3648]], "relaxed_in": "r²SCAN+rVV10", "starting_structure": "a measured one from the Crystallography Open Database"}, "ground_state": {"method": "r²SCAN+rVV10", "program": "dft", "energy_above_hull_meV_per_atom": 8, "magnetic_order": "none"}, "notes_on_the_results": {"notes": ["By Löwdin's projections, Cl1's p orbital along the axis of Vzz holds 1.48 electrons, and the two across it 1.95 each on average; Cl2's p orbital along the axis of Vzz holds 1.49 electrons, and the two across it 1.95 each on average; Cl3's p orbital along the axis of Vzz holds 1.71 electrons, and the two across it 1.90 each on average. These counts move charge from anions to cations, so they compare only between sites with like neighbours, and to about 0.03 electron. In our tests such counts followed large changes of a gradient, but not always those of about 10%.", "Where the asymmetry is near 1, Vzz's sign and axis say little."]}, "run_times": {"this_property": ["r²SCAN+rVV10 single point with electric field gradients (32 atoms, 72 k-points): 17 s on 16 vCPUs (AMD EPYC).", "r²SCAN+rVV10 single point (32 atoms, 72 k-points): 21 s on 16 vCPUs (AMD EPYC).", "Together these used 10 vCPU-minutes."]}}